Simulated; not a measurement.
{"what": "The least recoil energy that knocks In off a surface, as in sputtering and in the ion step of plasma atomic layer etching", "surface": "bare amorphous InGaZnO₄, then modified (O replaced by 2 F: 9 in the cell, or 7.7 per nm²)", "kick": "It's given to the In atom, along the outward normal.", "series": "Other records change the material, its ending, the modifier, its coverage, the kicked atoms or the angle.", "method": "Born–Oppenheimer molecular dynamics in plane-wave PAW DFT, with r²SCAN in VASP, a cutoff of 400 eV and no dipole correction. It has Γ alone, Gaussian smearing of 0.08 eV, whose free energy it follows, and the PAW files F, Ga_d, H, In_d, O and Zn.", "search": "The kicked atoms are given one common velocity, and the rest start still, at 0 K. Velocity Verlet moves them on VASP's forces, with no thermostat and a time step that keeps each move under about 0.1 Å. As bonds stretch, the electrons are solved again from spin-polarised starts, and a lower state is taken. A trial near the threshold then goes back to about where that state became the lower. The energy that it still gains is added to the outward motion of the kicked atoms and their ligands. A trial ends once the leading atom has turned back, or has come clear, with whatever it carries, by 2.5 Å more than the covalent radii's sum and at least 4 Å, or by 0.8 Å less once it's over the whole slab and pulled by under 0.2 eV/Å. One that does neither in 1.6 ps or 700 steps, or that nears the slab's next image, counts as not leaving. One that is clear counts as leaving if it has energy to spare. That is its kinetic energy along the normal, less the binding that remains and the numerical drift of the total energy, of which a hot molecule, or one with atoms that weren't kicked, is charged only its rise's share. The binding comes from the slab and the fragment calculated apart, each neutral and as it stands. Kicks are tried until one that takes it off and one that doesn't lie within 6%. That assumes that a stronger kick never does less, which can fail where the atom runs into others or can take them with it. Where that seemed likely, a weaker kick was tried too.", "limits": "This is one site and one direction, and counts only the first flight. What leaves is taken to be neutral, and the electrons stay in their lowest state that was found. Their total spin is free to change, which a real flight may be too quick for, and would then cost more. There are no vibrations, which would spread the threshold, and no spin–orbit coupling, which would lower it for a heavy open-shell atom. It isn't the ion energy at which sputtering begins, since an ion passes on only part of its energy, and that has to be turned outwards.", "check_against_measurements": "Three thresholds in r²SCAN were checked against electron-beam damage. A threshold's largest part is the energy to free an atom, which was checked by 24 elements' cohesive energies, without zero-point or spin–orbit terms. In r²SCAN those are a mean of 0.36 eV (6%) off, and the differences between elements 0.51 eV (25%), of which 94% have the right sign. The three thresholds meet the marks that were set beforehand, and those differences miss theirs, of 20%. Neither check has a surface of this sort, so it's unchecked.", "slab": "Ga₁₂In₁₂Zn₁₂F₁₈H₆O₄₂, over 116 Å². The slab was cut from a glass that the learned potential PET-MAD-S 1.6 quenched from the melt, and that r²SCAN+rVV10 relaxed to zero stress. Its lower part is held, and carries three split water molecules. That potential placed the water, and annealed the slab, and r²SCAN+rVV10 then chose among several forms. Of the surface before its modification: This is one patch of 1.2 nm² of one glass, whose sites differ from each other and from other patches'. The modified layer is the lowest, in r²SCAN+rVV10 in our DFT code, of those that learned potentials proposed after 13,650 trial structures. A plasma leaves a layer that is less ordered, and often thicker. Its lattice is r²SCAN+rVV10's, from our DFT code. Its free atoms were relaxed in r²SCAN in VASP, to a largest force of 0.03 eV/Å.", "threshold_in_r²SCAN": {"eV": 8.49, "between_eV": [8.362, 8.822], "found": "where the spare energy vanishes, by interpolation", "the_In_leaves_just_above_it_as": "InF₃"}, "the_kicked_atoms": {"about": "In r²SCAN, before the kick. Bonds are judged by distance, up to 1.25 times the covalent radii's sum, but none is counted between a compound's cations, and only one for an H on a non-metal. Bader's charges scatter by about 0.1 e between like atoms.", "kicked_mass_Da": 114.8, "depth_of_the_In_under_the_highest_atom_Å": 1.78, "bonds_to_the_rest_Å": {"In–O": [2.13, 2.15], "In–F": [2.06, 2.13, 2.15, 2.33]}, "in_the_way": "Going straight, a kicked In would pass 1.62 Å from F 87. They're 2.15 Å apart at rest, and their covalent radii sum to 1.99. That atom is carried off too.", "Bader_charges_e": {"the_kicked_In": 2.09, "mean_of_the_atoms_that_hold_it": {"F": -0.74, "O": -1.25}}, "the_slab's_gap_on_these_k_points_eV": 2.06}, "frozen_removal_energy": {"about": "The energy to take the kicked atoms far away with every atom frozen, theirs and the slab's, as single points on the r²SCAN structure. The slab and the free atoms are each neutral, and each the lowest that a few starting spins led to. The other methods start from r²SCAN's electronic states, and only rVV10 has long-range dispersion. Nothing relaxes, so it's more than a desorption energy.", "eV": {"r²SCAN": 14.11, "r²SCAN+rVV10": 14.4, "PBEsol": 13.61, "RPBE": 11.73, "HSE06": 14.31}, "the_methods": "agree that it costs energy", "spread_eV": 2.66, "spread_%_of_r²SCAN's": 18.9, "moments_in_r²SCAN_μB": {"free In": 1, "the slab that is left": 3.0}}, "trials_in_r²SCAN": [{"kick_eV": 7.108, "outcome": "the In turned back", "after_fs": 205, "steps_calculated": 70, "highest_rise_Å": 2.35, "drift_of_the_total_energy_%_of_the_kick": 2.8}, {"kick_eV": 8.362, "outcome": "InF₃ comes clear, but would fall back", "after_fs": 412, "steps_calculated": 140, "highest_rise_Å": 4.17, "binding_that_remains_eV": 0.14, "spare_eV": -0.14, "drift_of_the_total_energy_%_of_the_kick": 4.8}, {"kick_eV": 8.822, "outcome": "InF₃ leaves", "after_fs": 310, "steps_calculated": 107, "highest_rise_Å": 4.43, "binding_that_remains_eV": 0.03, "spare_eV": 0.35, "drift_of_the_total_energy_%_of_the_kick": 4.2}, {"kick_eV": 9.751, "outcome": "InF₃ leaves", "after_fs": 249, "steps_calculated": 89, "highest_rise_Å": 4.46, "spare_eV": 1.03, "drift_of_the_total_energy_%_of_the_kick": 3.2}, {"kick_eV": 12.62, "outcome": "InF₃ leaves", "after_fs": 148, "steps_calculated": 61, "highest_rise_Å": 3.88, "kinetic_energy_along_the_normal_eV": 3.59, "binding_that_remains_eV": 0.2, "spare_eV": 3.19, "drift_of_the_total_energy_%_of_the_kick": 2.2}, {"kick_eV": 20.05, "outcome": "InF₂ leaves", "after_fs": 132, "steps_calculated": 65, "highest_rise_Å": 5.45, "kinetic_energy_along_the_normal_eV": 7.83, "binding_that_remains_eV": -0.12, "spare_eV": 7.75, "gained_by_changes_of_spin_state_eV": 0.04, "drift_of_the_total_energy_%_of_the_kick": 1.1}], "the_slowest_flight_that_left": {"about": "In r²SCAN, after the kick of 8.822 eV. The rise, the kinetic energy and the pull are along the normal, for the centre of mass of the kicked atoms with any ligands that hung on them, less any that have broken away. Their moment is that within the PAW spheres, which hold only part of it.", "columns": ["fs", "rise_Å", "kinetic_energy_eV", "the_cell's_potential_energy_eV", "pull_back_eV_per_Å", "moment_μB"], "rows": [[14.87, 0.56, 7.41, 1.18, 4.36, 0.0], [31.3, 1.09, 5.18, 2.41, 3.84, 0.0], [49.3, 1.57, 3.41, 4.2, 3.6, 0.0], [70.3, 2.01, 2.0, 4.65, 2.86, 0.0], [106.3, 2.52, 0.73, 5.96, 1.28, 0.0], [166.31, 3.01, 0.23, 6.54, -2.0, 0.0], [226.31, 3.52, 0.52, 7.17, -3.54, 0.0], [271.31, 4.02, 0.46, 6.27, 0.0]], "hardest_pull_eV_per_Å": 4.46, "at_a_rise_of_Å": 0.64, "as_InF₃_comes_clear": {"angle_from_the_normal_deg": 18, "kinetic_energy_of_its_sideways_motion_eV": 0.05, "kinetic_energy_of_its_rotation_and_vibration_eV": 0.83, "kinetic_energy_of_the_slab_eV": 1.05, "largest_move_of_an_atom_of_the_slab_Å": 0.98}}, "least_energy_of_a_particle_that_could_give_the_kick": {"about": "By the kinematics of one elastic head-on collision, from the r²SCAN threshold. They hold only for one direct hit from behind the atom, as by an electron that has crossed a thin foil, and aren't thresholds for a plasma's ions.", "an_ion_eV": {"He": 65.2, "Ne": 16.7, "Ar": 11.1, "Kr": 8.71, "Xe": 8.53}, "an_electron_keV": 335.0}, "tests_of_the_method": {"The frozen removal energy in r²SCAN on a shifted 2×2 mesh": {"eV": 14.14, "difference_eV": 0.03, "difference_%": 0.2}}, "structure": {"about": "In Å, with atoms counted from 0.", "cell": [[10.829, 0.0, 0.0], [0.318, 10.751, 0.0], [0.0, 0.0, 25.3]], "symbols": ["O", "O", "Zn", "Zn", "O", "In", "In", "O", "O", "O", "Zn", "O", "O", "In", "Ga", "Ga", "O", "O", "O", "O", "O", "Zn", "O", "In", "In", "O", "O", "O", "O", "In", "O", "In", "Zn", "O", "Ga", "Zn", "In", "O", "Zn", "O", "O", "H", "H", "O", "H", "H", "O", "H", "H", "In", "O", "O", "O", "O", "Ga", "O", "O", "Zn", "O", "O", "Ga", "O", "O", "Ga", "Ga", "In", "Zn", "Zn", "In", "In", "Ga", "O", "Ga", "O", "Zn", "Zn", "O", "Ga", "Ga", "Ga", "F", "O", "F", "O", "O", "F", "F", "F", "F", "F", "F", "F", "F", "F", "O", "F", "F", "F", "F", "F", "F", "F"], "positions": [[8.868, 9.608, 3.05], [4.489, 2.702, 5.114], [3.717, 7.121, 3.902], [6.086, 3.032, 4.03], [6.423, 4.947, 3.963], [3.377, 4.463, 5.578], [2.622, 1.39, 5.402], [1.716, 3.176, 5.243], [3.888, 10.652, 4.162], [0.259, 7.92, 5.051], [0.766, 6.134, 4.088], [2.601, 5.678, 4.016], [10.501, 5.272, 5.447], [7.698, 0.346, 4.124], [4.83, 9.322, 5.173], [9.493, 8.29, 4.071], [5.386, 7.717, 4.442], [3.435, 8.628, 6.243], [8.09, 4.944, 6.619], [6.345, 10.305, 5.376], [8.415, 7.617, 5.45], [1.709, 9.127, 5.236], [9.246, 10.39, 5.787], [6.727, 6.307, 5.645], [10.23, 7.105, 6.838], [7.258, 2.042, 5.269], [2.184, 5.177, 7.183], [3.678, 0.929, 7.12], [9.913, 2.411, 6.734], [0.573, 3.853, 6.89], [4.987, 5.459, 6.582], [7.68, 9.351, 6.783], [4.381, 7.154, 7.381], [0.994, 0.127, 5.881], [10.218, 0.599, 6.681], [8.079, 2.971, 6.749], [5.629, 1.426, 6.6], [6.286, 7.765, 7.385], [2.419, 8.978, 7.968], [6.467, 2.804, 7.964], [10.09, 6.826, 2.95], [9.985, 6.903, 2.0], [9.552, 5.044, 5.396], [6.706, 1.677, 2.732], [6.159, 1.301, 2.038], [6.772, 5.285, 3.134], [2.513, 8.651, 3.381], [1.832, 8.44, 2.737], [3.297, 10.146, 3.561], [1.726, 5.959, 9.092], [0.676, 8.154, 8.096], [3.267, 7.365, 8.98], [10.443, 5.457, 8.191], [7.181, 5.729, 9.182], [10.307, 9.153, 9.197], [8.822, 8.255, 8.331], [6.605, 0.145, 8.027], [5.821, 4.598, 8.203], [2.531, 10.351, 9.29], [1.249, 2.38, 8.345], [2.636, 1.209, 8.615], [10.063, 0.092, 8.41], [8.898, 3.442, 9.582], [8.702, 4.95, 8.517], [7.15, 7.599, 9.176], [6.605, 1.418, 9.67], [4.006, 7.935, 10.822], [9.642, 0.412, 12.146], [2.166, 2.756, 11.603], [10.315, 1.912, 9.447], [5.365, 4.551, 11.413], [7.773, 7.911, 10.936], [8.146, 3.764, 11.439], [1.51, 4.511, 10.594], [0.368, 8.345, 12.37], [1.801, 10.491, 11.137], [10.685, 9.565, 10.902], [8.133, 6.573, 12.251], [6.892, 9.16, 12.05], [11.229, 5.282, 11.895], [5.255, -2.279, 9.709], [6.453, 3.043, 10.914], [11.233, 6.865, 10.565], [9.403, 5.182, 11.754], [6.96, 5.109, 12.216], [8.224, 10.222, 12.78], [5.079, 8.909, 12.25], [11.781, 3.827, 13.017], [11.966, 6.571, 12.987], [3.622, 2.109, 9.905], [7.086, 7.757, 13.379], [4.497, 6.216, 11.651], [2.387, 8.655, 11.669], [8.891, 2.38, 12.439], [11.297, 1.498, 11.192], [4.549, 4.677, 9.668], [0.393, 10.138, 13.284], [2.801, 0.887, 12.202], [8.852, 11.63, 10.374], [6.051, -0.078, 11.017], [9.564, 7.467, 13.074], [3.985, 3.641, 12.281]], "held_atoms": [0, 1, 2, 3, 4, 5, 6, 7, 8, 9, 10, 11, 12, 13, 14, 15, 16, 17, 18, 19, 20, 21, 22, 23, 24, 25, 26, 27, 28, 29, 30, 31, 32, 33, 34, 35, 36, 37, 38, 39, 40, 41, 42, 43, 44, 45, 46, 47, 48], "kicked_atoms": [68], "direction_of_the_kick": [0, 0, 1], "moves_of_over_0.2_Å_by_the_end_of_the_trial_at_8.822_eV": {"In 49": [0.39, -0.49, 0.04], "O 50": [-0.13, 0.36, -0.25], "Zn 57": [0.05, -0.04, -0.2], "O 59": [0.24, 0.1, 0.03], "Ga 60": [0.21, 0.09, 0.1], "O 61": [0.06, 0.19, 0.09], "Zn 66": [-0.3, -0.05, 0.05], "In 68": [0.15, -0.53, 4.43], "In 69": [0.37, 0.44, 0.23], "Ga 70": [0.22, 0.29, -0.46], "O 73": [-0.31, -0.38, -0.01], "Zn 74": [-0.14, -0.07, 0.22], "Zn 75": [-0.48, -0.11, -0.39], "O 76": [-0.24, -0.2, 0.03], "Ga 77": [-0.1, 0.15, 0.12], "Ga 78": [-0.22, 0.06, -0.04], "Ga 79": [-0.17, 0.06, -0.38], "F 80": [-0.2, -0.34, 0.05], "F 82": [0.27, -0.1, -0.29], "O 83": [-0.14, 0.18, -0.1], "F 85": [-0.26, 0.09, -0.01], "F 86": [-0.23, -0.11, -0.02], "F 87": [0.09, -0.3, 2.9], "F 88": [-0.18, -0.24, -0.12], "F 89": [0.8, -0.25, -0.49], "F 90": [-0.19, 0.15, 0.08], "F 91": [-0.25, -0.21, -0.14], "F 93": [-0.03, 0.3, 0.18], "O 94": [-0.22, -0.25, 0.15], "F 95": [-0.15, -0.01, -0.26], "F 96": [-0.36, -0.09, 0.07], "F 97": [0.47, 0.12, 4.87], "F 98": [-0.23, 0.14, 0.18], "F 99": [-0.27, -0.11, -0.14], "F 100": [-0.11, -0.1, 0.31], "F 101": [-0.97, -1.79, 1.93]}}, "run_times": ["r²SCAN relaxation in VASP (102 atoms): 1,001 s on 32 vCPUs (AMD EPYC).", "single point in VASP (r²SCAN), 9 runs (98 to 102 atoms): 208 to 1,229 s each on 32 vCPUs (AMD EPYC, Intel Xeon).", "single points of a free atom or molecule in VASP, in several spin states (r²SCAN), 6 runs (1 to 4 atoms): 41 to 169 s each on 16 vCPUs (AMD EPYC, Intel Xeon).", "a leg of a r²SCAN trajectory in VASP, 16 runs (102 atoms): 486 to 4,854 s each on 32 vCPUs (AMD EPYC, Intel Xeon).", "single points in VASP (r²SCAN, r²SCAN+rVV10, PBEsol, RPBE), 2 runs (101 to 102 atoms): 208 to 2,162 s each on 32 vCPUs (AMD EPYC).", "single points of a free atom or molecule in VASP, in several spin states (r²SCAN, r²SCAN+rVV10, PBEsol, RPBE) (1 atoms): 55 s on 16 vCPUs (AMD EPYC).", "r²SCAN single point in VASP, with Bader's charges by critic2 (102 atoms): 136 s on 32 vCPUs (AMD EPYC).", "single points in VASP (r²SCAN, HSE06), 2 runs (101 to 102 atoms): 1,481 to 5,346 s each on 32 vCPUs (AMD EPYC, Intel Xeon).", "single points of a free atom or molecule in VASP, in several spin states (r²SCAN, HSE06) (1 atoms): 49 s on 16 vCPUs (Intel Xeon)."]}